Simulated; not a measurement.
{"formula": "Rb2Sc2SnS6", "space_group": "C2/m", "property": "Bader charges", "method": {"name": "r²SCAN+rVV10, with Bader's analysis of the density", "program": "our DFT code", "known_error": "In our tests on over 100 crystals, our DFT code's and VASP's mean charges of an element differed by 0.01 e in the median, and by about 0.3 e at most, in perchlorates, where our DFT code's match a calculation with all the electrons."}, "notes": ["A Bader charge is not an oxidation state: in a salt it's usually smaller, and in an alloy it also counts how the atoms share the space.", "Our own script averages the atoms' charges, and gives any maximum of the density on a bond between two like atoms of a non-metal or metalloid to those atoms.", "The values leave out spin–orbit coupling.", "The remaining notes are on the crystal's structure and ground state.", "The gap in r²SCAN+rVV10 is typically 20 to 30% too narrow, by our tests."], "structure": {"cell": {"a": 6.499, "b": 11.272, "c": 8.089, "beta": 105.87}, "sites": [["Rb", "4g", 0, 0.1683, 0], ["Sc", "4h", 0, 0.3327, 0.5], ["Sn", "2c", 0, 0, 0.5], ["S", "4i", 0.2678, 0, 0.3182], ["S", "8j", 0.2282, 0.1646, 0.6829]], "relaxed_in": "r²SCAN+rVV10", "starting_structure": "a calculated one from the Alexandria database"}, "values": {"mean_charges_e": {"Rb": 0.82, "Sc": 1.89, "Sn": 1.73, "S": -1.19}, "mean_basin_volumes_Å3": {"Rb": 27.5, "Sc": 10.1, "Sn": 14.4, "S": 30.9}}, "ground_state": {"method": "r²SCAN+rVV10", "program": "our DFT code", "energy_above_hull_meV_per_atom": 13, "magnetic_order": "none"}, "notes_on_the_results": {"notes": ["The basins leave out 4% of the cell, where the density is under 0.001 electrons per bohr³."]}, "run_times": {"this_property": ["Our DFT code, r²SCAN+rVV10 single point with Bader charges (11 atoms, 180 k-points): 23 s on 16 vCPUs (Intel Xeon)."]}}